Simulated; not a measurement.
{"formula": "Zn3Te2Se", "space_group": "Cc", "property": "point defect", "of": {"defect": "Nd on Zn's site", "site": ["Zn", "4a", 0, 0.0751, 0]}, "method": {"name": "HSE06 supercell at one k-point, with the atoms held where r²SCAN+rVV10 left them after a search in PBEsol, and corrected for its size, with the 4f electrons of Nd held in the core, as many as Nd³⁺ has", "program": "VASP 6.6.1, with our DFT code for the band gap and the permittivities, and pydefect 0.10.1 for the correction", "known_error": "This sort of defect wasn't checked systematically, but donors' levels deeper than 0.1 eV were 0.3 eV from measured ones on average, and anion vacancies' 0.5 eV; any level at which the 4f shell of Nd gains or loses an electron is missing, and so is any charge that needs one."}, "notes": ["Charges from +1 to −3 were calculated, in a supercell of 48 atoms whose images lie 11.1 Å apart. There, at one mean-value k-point, away from Γ, VASP relaxed 22 defect structures with PBEsol, and then, with r²SCAN+rVV10, the best at each charge that the defect held. A relaxation stops, often at its first step in the second functional, once it is predicted to gain under 4 meV more in the first or 8 meV in the second, and that gain is counted. One that runs out of steps may have up to 50 meV left. The size correction (after Kumagai and Oba) uses a static permittivity of 10.1 to 10.2 by axis. Of three sites it is on the one that is lowest at a charge of +1, by 0.43 and 0.51 eV in PBEsol. Its other charges were started only there, and on another site its levels may differ.", "The 4f electrons of Nd are held in the core, so any band edge, level or trapping that they would bring is left out.", "Only the nearest neighbours are listed, so longer bonds may be left out.", "A shallow level's depth isn't the hybrid's own, since the model takes its mass and permittivity from the study in r²SCAN.", "The remaining notes are on the crystal's structure and ground state.", "The gap in r²SCAN+rVV10 is typically 20 to 30% too narrow, by our tests.", "With spin–orbit coupling a gap in r²SCAN+rVV10 is usually too narrow, so it needn't be nearer the real one than the gap without."], "structure": {"cell": {"a": 7.269, "b": 12.589, "c": 7.265, "beta": 109.43}, "sites": [["Zn", "4a", 0, 0.0751, 0], ["Zn", "4a", 0.0044, 0.2396, 0.5187], ["Zn", "4a", 0.0268, 0.4165, 0.0199], ["Te", "4a", 0.3847, 0.0846, 0.1374], ["Te", "4a", 0.3854, 0.253, 0.6371], ["Se", "4a", 0.3853, 0.42, 0.1382]], "relaxed_in": "r²SCAN+rVV10", "starting_structure": "a calculated one from the Alexandria database"}, "values": {"host_band_gap_eV": 2.23, "stable_charges": [1, 0], "transition_levels": [{"charges": "+1/0", "above_valence_band_eV": 2.21, "below_conduction_band_eV": 0.02, "kind": "shallow donor"}]}, "ground_state": {"method": "r²SCAN+rVV10", "program": "our DFT code", "energy_above_hull_meV_per_atom": 13, "magnetic_order": "none"}, "notes_on_the_results": {"notes": ["VASP then ran HSE06 on five of the defect's structures and on the perfect cell, with the atoms held. Those are the states that were stable in r²SCAN or might become so, and the hybrid hasn't tested any other charge. The valence-band top is the perfect cell's highest level, moved by r²SCAN's step from its k-point to the true top, and the gap of 2.2 eV is HSE06's by our DFT code. These values leave out spin–orbit coupling, which narrows the ground state's gap by 0.21 eV.", "As the Fermi level rises through the gap, the defect's charge goes from +1 to 0. (+1/0) is shallow: no deeper state of its electron was found, and a hydrogen-like model with a calculated band mass of 0.13 free-electron masses binds it by roughly 0.017 eV. No negative state was found to be stable in the gap (though the crossing (+1/−1) lies only 0.05 eV inside the conduction band).", "Counting from the valence-band top, the study from r²SCAN+rVV10's energies, in the same gap, has (+1/−1) at 2.18 eV.", "At a charge of +1, it has 2 Se at 2.81 Å, 2 Te at 3.00 to 3.46 Å and 2 Zn at 3.33 to 3.39 Å, where Zn had 2 Se at 2.47 Å and 2 Te at 2.64 Å, and lies 1.3 Å off the site."]}, "run_times": {"this_property": ["Our DFT code, r²SCAN single point, 2 runs (12 atoms): 22 s (5×5×5 k-mesh) and 29 s (36 k-points) on 4 vCPUs.", "Our DFT code, r²SCAN single point with band energies, 2 runs (12 atoms, 36 k-points): 11 s (bands at 83 k-points) and 11 s (bands at 19 k-points) on 16 vCPUs (AMD EPYC).", "Our DFT code, r²SCAN single point with band energies (12 atoms, 4×4×4 k-mesh, bands at 4 k-points): 25 s on 4 vCPUs (AMD EPYC).", "Our DFT code, HSE06 single point with band energies (12 atoms, 36 k-points, bands at 2 k-points): 2.5 min on 16 vCPUs (AMD EPYC).", "Our DFT code, r²SCAN DFPT Γ-point phonons, permittivity and Born charges with their ground state (12 atoms, 60 k-points, 5×5×5 k-mesh for the density and further k-points of its own for the field's response): 3.7 min on 16 vCPUs (AMD EPYC).", "pydefect, finite-size charge corrections, 29 runs: 1 to 3 s each on 4 vCPUs (AMD EPYC), summing to 65 s.", "Its runs, timed or not, include those on the perfect crystal, and the semilocal search for the defect's structures."]}}